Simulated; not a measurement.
{"formula": "Cu3SbSe3", "space_group": "Pnma", "property": "point defect", "of": {"defect": "Te on Sb's site"}, "method": {"name": "HSE06 supercell at one k-point, with the atoms held where r²SCAN left them after a search in PBEsol, and corrected for its size", "program": "VASP 6.6.1, with our DFT code for the band gap and the permittivities, and pydefect 0.10.1 for the correction"}, "notes": ["Charges from +1 to −1 were calculated, in a supercell of 56 atoms whose images lie 10.5 Å apart. There, at one mean-value k-point, away from Γ, VASP relaxed 13 defect structures with PBEsol, and then, with r²SCAN, the best at each charge that the defect held. A relaxation stops, often at its first step in the second functional, once it is predicted to gain under 4 meV more in the first or 8 meV in the second, and that gain is counted. One that runs out of steps may have up to 50 meV left. The size correction (after Kumagai and Oba) uses a static permittivity of 12.2 to 18.9 by axis.", "Only the nearest neighbours are listed, so longer bonds may be left out.", "The remaining notes are on the crystal's structure and ground state.", "r²SCAN puts Cu's and Ag's filled d levels too high, so such a compound's gap is typically 0.6 to 1.1 eV too narrow, and can close."], "values": {"host_band_gap_eV": 1.32, "stable_charges": [1, -1], "transition_levels": [{"charges": "+1/-1", "above_valence_band_eV": 0.4, "below_conduction_band_eV": 0.92}]}, "structure": {"cell": {"a": 8.017, "b": 10.604, "c": 6.829}, "sites": [["Cu", "4c", 0.209, 0.25, 0.0532], ["Cu", "8d", 0.1034, 0.0508, 0.2269], ["Sb", "4c", 0.2472, 0.25, 0.6165], ["Se", "4c", 0.0089, 0.25, 0.3555], ["Se", "8d", 0.1576, 0.0598, 0.8449]], "relaxed_in": "r²SCAN", "starting_structure": "a measured one from the Crystallography Open Database"}, "ground_state": {"method": "r²SCAN", "program": "our DFT code", "energy_above_hull_meV_per_atom": 31, "magnetic_order": "none"}, "notes_on_the_results": {"notes": ["VASP then ran HSE06 on three of the defect's structures and on the perfect cell, with the atoms held. Those are the states that were stable in r²SCAN or might become so, and the hybrid hasn't tested any other charge. The valence-band top is the perfect cell's highest level, moved by r²SCAN's step from its k-point to the true top, and the gap of 1.3 eV is HSE06's by our DFT code. These values leave out spin–orbit coupling, which narrows the ground state's gap by 0.03 eV.", "As the Fermi level rises through the gap, the defect's charge goes from +1 to −1. (+1/−1) lies 0.40 eV above the valence-band top and 0.92 eV below the conduction-band bottom. It takes more than one electron at once (negative U), and there the charge 0 lies 0.19 eV higher.", "Counting from the valence-band top, the study from r²SCAN's energies, in the same gap, has (+1/−1) at 0.48 eV.", "At a charge of +1, it has 3 Se at 2.60 to 2.65 Å and 1 Cu at 2.99 Å, where Sb had 3 Se at 2.61 to 2.65 Å and 1 Cu at 3.00 Å. At a charge of −1, it has 3 Se at 2.73 to 2.78 Å, 1 Cu at 2.80 Å and 1 Sb at 3.32 Å, where Sb had 3 Se at 2.61 to 2.65 Å and 1 Cu at 3.00 Å, and lies 1.0 Å off the site."], "on_the_method": {"known_error": "Twenty donors' levels were 0.13 eV from measured ones on average, but the eight deeper than 0.1 eV were 0.3 off and the worst 1.2."}}, "run_times": {"this_property": ["Our DFT code, HSE06 single point with band energies (28 atoms, 36 k-points, bands at 4 k-points): 9.9 min on 32 vCPUs (AMD EPYC).", "Our DFT code, r²SCAN single point with band energies (28 atoms, 54 k-points, bands at 4 k-points): 16 s on 16 vCPUs (AMD EPYC).", "Our DFT code, r²SCAN DFPT Γ-point phonons, permittivity and Born charges with their ground state (28 atoms, 54 k-points, further k-points of its own for the field's response): 7.7 min on 16 vCPUs (AMD EPYC).", "pydefect, finite-size charge corrections, 14 runs: 2 to 3 s each on 4 vCPUs (Intel Xeon), summing to 35 s.", "Its runs, timed or not, include those on the perfect crystal, and the semilocal search for the defect's structures."]}}